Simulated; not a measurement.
{"formula": "Sr2Zr7O16", "space_group": "R-3", "property": "lattice thermal conductivity", "of": {"temperature_K": 600}, "method": {"name": "the phonons' Boltzmann equation with three-phonon, four-phonon and isotope scattering, and wave-like tunnelling between branches, on forces from r²SCAN", "program": "The DFT code, phono3py 4.13 and FourPhonon 1.3, with our own scripts for the force constants", "known_error": "In our test of r²SCAN near 300 K on 7 crystals with such strongly damped phonons, it was typically a factor of 1.4 from the measured value, and mostly too low."}, "notes": ["The crystal is taken as perfectly ordered, and any mixing of its elements on one kind of site, as in a solid solution, would usually lower the conductivity, and greatly if their masses differ widely.", "The conductivity is a mean over directions, for the perfect lattice as it is at 0 K, whether or not that survives to this temperature.", "The force constants were fitted to the forces in 56 randomly displaced supercells, with Born charges found by perturbation theory with r²SCAN.", "The strongest bonds set the cubic forces' share, which says little of a loosely held atom.", "The carriers' medians are weighted by the heat that each mode carries, and that of the free path needn't be the product of the other two. These medians follow whichever modes still carry the heat, so more scattering can raise them.", "Branches are counted from the lowest at each wavevector.", "The phonons' mesh has 225 wavevectors, and a listed mode's share of the heat is that of all its equivalent wavevectors together. The modes nearest Γ also stand for the longer waves that the mesh misses, so their shares, and those of the lowest frequencies, depend on the mesh.", "Tunnelling between branches is in the conductivity, and is left out of the shares of the heat and of the medians.", "The grains' walls are taken to scatter every phonon. The values by axis within one grain have the bulk crystal's tunnelling.", "An element's sites are numbered in the order in which the structure lists them.", "Wavevectors q are in the reciprocal axes of the conventional cell.", "The remaining notes are on the crystal's structure and ground state.", "The gap in r²SCAN is typically 20 to 30% too narrow, by our tests."], "caution": "Some of these results are doubtful; see the notes after them.", "structure": {"cell": {"a": 6.417, "c": 26.833}, "sites": [["Sr", "6c", 0, 0, 0.3335], ["Zr", "3a", 0, 0, 0], ["Zr", "18f", 0.0015, 0.3715, 0.885], ["O", "6c", 0, 0, 0.2367], ["O", "6c", 0, 0, 0.4283], ["O", "18f", 0.0057, 0.2802, 0.9577], ["O", "18f", 0.0135, 0.2898, 0.1367]], "relaxed_in": "r²SCAN", "starting_structure": "a calculated one from the Materials Project"}, "values": {"conductivity_W_per_m_K": 3.3, "conductivity_by_axis_W_per_m_K": {"a": 3.2, "b": 3.2, "c": 3.6}, "isotopically_pure_conductivity_W_per_m_K": 3.3, "conductivity_in_100_nm_grains_W_per_m_K": 2.8, "conductivity_by_axis_within_one_100_nm_grain_W_per_m_K": {"a": 2.8, "b": 2.8, "c": 2.9}, "frequency_below_which_heat_is_carried_in_100_nm_grains_cm-1": {"50%": 84, "90%": 198}, "percent_of_heat_by_the_lowest_three_branches_in_100_nm_grains": 74, "lattice_thermal_diffusivity_mm2_per_s": 1.1, "isochoric_heat_capacity_MJ_per_m3_K": 3.02, "heat_carriers": {"median_free_path_nm": 17, "median_speed_km_per_s": 3.7, "median_lifetime_ps": 4.1, "percent_of_heat_capacity_that_carries_half_the_heat": 0.61}, "frequency_below_which_heat_is_carried_cm-1": {"50%": 76, "90%": 167}, "percent_of_heat_by_frequency_cm-1": {"0 to 50": 20, "50 to 100": 54, "100 to 150": 14, "150 to 200": 4, "200 to 250": 2, "250 to 300": 1, "over 300": 4}, "percent_of_heat_by_branch": {"1": 21, "2": 34, "3": 23, "4": 3, "5": 4, "6": 1, "7 to 75": 14}, "modes_that_carry_the_most_heat": [{"branch": 2, "at": "q = (1/5, 0, 0)", "equivalent_wavevectors": 6, "frequency_cm-1": 50, "speed_km_per_s": 3.9, "lifetime_ps": 14, "percent_of_heat": 6.8}, {"branch": 3, "at": "q = (0, 0, 1/3)", "equivalent_wavevectors": 2, "frequency_cm-1": 32, "speed_km_per_s": 7.7, "lifetime_ps": 37, "percent_of_heat": 6.0}, {"branch": 2, "at": "q = (0, 1/5, 1/3)", "equivalent_wavevectors": 6, "frequency_cm-1": 52, "speed_km_per_s": 3.9, "lifetime_ps": 10, "percent_of_heat": 4.4}, {"branch": 3, "at": "q = (1/5, 0, 0)", "equivalent_wavevectors": 6, "frequency_cm-1": 84, "speed_km_per_s": 6.3, "lifetime_ps": 3.0, "percent_of_heat": 3.7}, {"branch": 2, "at": "q = (1/5, 0, 1/3)", "equivalent_wavevectors": 6, "frequency_cm-1": 51, "speed_km_per_s": 3.8, "lifetime_ps": 8.7, "percent_of_heat": 3.7}, {"branch": 2, "at": "q = (0, 0, 1/3)", "equivalent_wavevectors": 2, "frequency_cm-1": 17, "speed_km_per_s": 4.2, "lifetime_ps": 64, "percent_of_heat": 3.1}, {"branch": 1, "at": "q = (0, 0, 1/3)", "equivalent_wavevectors": 2, "frequency_cm-1": 17, "speed_km_per_s": 4.2, "lifetime_ps": 64, "percent_of_heat": 3.1}, {"branch": 3, "at": "q = (1/5, 0, 1/3)", "equivalent_wavevectors": 6, "frequency_cm-1": 90, "speed_km_per_s": 6.2, "lifetime_ps": 2.8, "percent_of_heat": 3.0}], "heat_capacity_weighted_anharmonic_linewidth_percent_of_frequency": 5.1, "cubic_forces_at_classical_thermal_displacements_percent_of_harmonic": 19, "four_phonon_percent_of_heat_carrying_phonons_scattering": 8, "tunnelling_percent_of_conductivity": 28}, "ground_state": {"method": "r²SCAN", "program": "dft", "energy_above_hull_meV_per_atom": 0, "magnetic_order": "none"}, "notes_on_the_results": {"notes": ["The conductivity would be 6% higher without four-phonon scattering, and unchanged in the relaxation-time approximation.", "Our own correction for the longest sound waves, which phono3py's mesh samples poorly, gives 3% of the conductivity.", "Tunnelling isn't calculated again for the mean values without four-phonon scattering, with one isotope of each element and in grains, but is held at 0.95 W/(m K).", "By the fitted force constants, the lowest optical mode at Γ is 107 cm⁻¹, moving the atoms mostly perpendicular to c, with 58% of its kinetic energy on Sr, 32% on Zr (24% on Zr2) and 10% on O; and the lowest mode of the waves that double the cell, at q = (0, 0, 3/2), is 70 cm⁻¹, moving the atoms mostly perpendicular to c, with 77% of its kinetic energy on Zr (77% on Zr2) and 23% on O (14% on O4).", "At 600 K its phonons are strongly damped. Heat then also shifts their frequencies, which is left out, and can change the value by a third or more.", "A separate calculation of its harmonic spectrum, by frozen waves, found no imaginary mode at its own wavevectors."]}, "run_times": {"this_property": ["Drawing of randomly displaced supercells: 2 s on 4 vCPUs (AMD EPYC).", "r²SCAN single point, 60 runs: from 6 s (100 atoms, 2 k-points) to 31 s (125 atoms, 6 k-points) on 16 vCPUs (AMD EPYC), summing to 15 min.", "r²SCAN DFPT permittivity and Born charges with their ground state (25 atoms, 32 k-points, further k-points of its own for the field's response): 13 s on 16 vCPUs (AMD EPYC).", "phono3py and FourPhonon, phonon Boltzmann transport with three-phonon scattering and randomly sampled four-phonon processes, after a fit of force constants to given forces (25 atoms, 225 three-phonon q-points): 4.8 min on 16 vCPUs (AMD EPYC).", "Together these used 5.3 vCPU-hours."]}}